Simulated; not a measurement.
{"formula": "Ag2Zn3F8", "space_group": "C2/m", "property": "band gap", "method": {"name": "HSE06, without phonons or spin–orbit coupling, but for the values that name the coupling", "program": "dft", "known_error": "In our tests on 80 compounds of Cu or Ag, HSE06 missed the measured gap by 0.35 eV on average, and was usually too narrow."}, "structure": {"cell": {"a": 10.942, "b": 6.244, "c": 5.277, "beta": 92.03}, "sites": [["Ag", "4i", 0.2786, 0, 0.9839], ["Zn", "2a", 0, 0, 0], ["Zn", "4h", 0, 0.2585, 0.5], ["F", "4i", 0.0974, 0, 0.6749], ["F", "4i", 0.3969, 0, 0.3633], ["F", "8j", 0.0988, 0.223, 0.1886]], "relaxed_in": "r²SCAN", "starting_structure": "a calculated one from the Alexandria database"}, "values": {"band_gap_eV": 3.6, "gap_type": "direct", "valence_top_at": "Γ", "conduction_bottom_at": "Γ", "least_direct_gap_eV": 3.6, "band_gap_with_spin_orbit_eV": 3.54}, "ground_state": {"method": "r²SCAN", "program": "dft", "energy_above_hull_meV_per_atom": 57, "band_gap_eV": 2.05, "magnetic_order": "none"}, "notes_on_the_results": {"notes": ["The gap with spin–orbit coupling is HSE06's, less the 0.06 eV that the coupling takes from the gap in r²SCAN on this structure."]}, "run_times": {"this_property": ["HSE06 single point with band energies (13 atoms, 50 k-points, bands at 4 k-points): 22 s on 16 vCPUs (AMD EPYC).", "r²SCAN+SOC single point with band energies (13 atoms, 50 k-points, with a search for the band edges over many further k-points): 17 s on 16 vCPUs (AMD EPYC).", "Together these used 10 vCPU-minutes.", "Of these, the runs added for a study of the band edges with spin–orbit coupling (methods run: r²SCAN+SOC) used 4.5 vCPU-minutes.", "A calculation may also rest on runs that weren't added for it."]}}